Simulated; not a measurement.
{"defect": "Al in place of N", "place": "2.4 Å from the electrode's outer plane at interface 1", "stack": "monoclinic HfO₂(010) between TiN(001) electrodes with 3.7 more O per nm²", "series": ["The electrode's outermost N site at interface 1, in a stack of monoclinic HfO₂(010) between TiN(001) electrodes with 3.7 more O per nm², by what takes it", "Al in place of N, in a stack of monoclinic HfO₂(010) between TiN(001) electrodes with 3.7 more O per nm², by its depth"], "model": "The clean cell has 296 atoms and an area of 107 Å², with sides of 10.6 and 10.7 Å. It repeats the electrode and the oxide with no vacuum, so it's a shorted capacitor with two interfaces, whose outer planes of metal are 21.8 Å apart. The electrode is 5 atomic planes of rock-salt TiN(001). It's strained by +2.5% and −3.0% in the plane, to fit the oxide, which has r²SCAN's lattice. The oxide has 4 O atoms beyond its formula for each interface. From interface 1 to 2, its planes of 8 cations have 12, 16, 16, 16, 16, 16, 16 and 12 O atoms before, between and after them. The learned potential PET-MAD annealed its faces from 2200 K, with springs that kept the electrode whole and the layers from mixing. r²SCAN took the lowest of 3 such stacks, tried 14 local disturbances on it (none of the last round lowered it by over 0.06 eV), and relaxed its atoms and period. It is one model, and a real interface has many structures. ", "method": "Plane-wave PAW DFT, with waves that fade out about a cutoff of 510 eV and end at 561, a shifted 2×2×1 k-mesh and 0.2 eV of Gaussian smearing, extrapolated to none. The meta-GGA r²SCAN relaxed all the atoms. The screened hybrid HSE06, the meta-GGA LAK and the GGA PBEsol are single points on its structures. Each functional's last run had a search for lower electronic states, and a free spin unless a note says otherwise. A hybrid gives the oxide the widest gap of these, and is the least suited to the metal. The learned potential PET-MAD relaxed 18 starts at this site. r²SCAN relaxed 2 of the resulting forms. Before r²SCAN's lowest form was chosen, another learned potential relaxed 64 distortions of the best so far, and r²SCAN relaxed 3 of the new forms that it gave. The lattice is the clean stack's. Every formation energy includes r²SCAN's step to a 4×4×1 mesh, which is +0.05 eV. The oxide's band edges are its bulk's in the same functional, lined up by the potential at its inner atoms. The cell is neutral, so any charge on the defect comes from the electrodes, whose Fermi level sets it. Every value is for this cell's 9.4 × 10¹³ defects per cm², with no correction to a lone defect. Inside the oxide that density favours smaller charges, lowers a positive defect's levels and raises a negative one's. No value has vibrations or temperature.", "known_errors": "Against 10 measured barriers for electrons, in stacks with stoichiometric interfaces, HSE06 was 1.34 eV off on average (42% of their size), mostly too low. That failed our check, as it did no better between like cases than predicting no change. Against 8 measured barriers for electrons, in stacks with oxidised interfaces, HSE06 was 0.80 eV off on average (25% of their size), mostly too low. That failed our check, as it did no better between like cases than predicting no change. A defect's shift of the barrier had the measured sign in 9 of 9 cases in HSE06, as a median over sites, though 7 of those medians were under 0.1 eV. No formation energy or size of a shift was checked. Where this model's barriers differ from a real gate's, a defect inside the oxide can take another charge there, and its energy differs by about its charge times that. In r²SCAN, doubling the cell's area (at one k-point) lowered the formation energies of charged defects inside the oxide by 0.07 to 0.21 eV in HfO₂ (four cases, averaging 3.5% of their mean size) and by 0.4 to 0.5 eV in SiO₂ (three, 23%). It moved two in amorphous Al₂O₃ by −0.1 and +0.7 eV, the second of which had rebuilt the small cell's glass, and two at an interface by up to 0.06 eV. A harder search, from other random starts, agreed within 0.02 eV in 22 of 23 sampled cases, and lowered one O vacancy in a glass by 1.4 eV (23%). Both used only PET-MAD. Further starts from another learned potential lowered 5 of 50 cases by over 0.1 eV, by a median of 0.4 eV (19%) and up to 4.8, and the method says whether this case had those. No search annealed, so a lower form can still be missed, above all in a glass.", "notes": ["In r²SCAN the bonding also changed over 5 Å from the defect (N98–Hf131 and O258–Hf278), which is particular to this model, and the bands' shifts include that dipole."], "conventions": "A formation energy exchanges atoms with fcc Al and N₂ molecules. A solid element has its r²SCAN structure and no spin, and a hybrid's energy for a metal is a doubtful zero. Edges and peaks count from the Fermi level, and the near atoms' places from the defect, with z rising through the oxide from interface 1 to 2. The barrier runs from the Fermi level to the oxide's conduction edge. The bands' shift fades towards a far electrode because the two are shorted. The barrier's shift follows that of the bands back to the nearer interface, and a positive one raises the electrode's effective work function. A peak is one in the density of Kohn–Sham states on the oxide's atoms near the defect, between −5 and +2.8 eV, and isn't a charge transition level. An orbital of both spins that lay wholly on those atoms would count as two states.", "the_site_in_the_clean_stack_in_r²SCAN": [{"atom": "N107", "bonds_angstrom": ["Ti 2.08", "Ti 2.08", "Ti 2.11", "Ti 2.12", "Ti 2.14"], "bader_charge": -1.68}], "electron_barrier_of_the_clean_interface_eV": {"HSE06": 1.96, "LAK": 1.81, "r²SCAN": 1.71, "PBEsol": 1.47}, "agreement_of_the_functionals": {"formation_energy": "the same sign in all, with a spread of 1.12 eV, or 59% of its mean size", "shift_of_the_barrier": "within 0.02 eV of zero in some, with a spread of 0.04 eV"}, "relaxed_structure": {"r²SCAN": {"bonds_angstrom": {"Al297": {"O146": 1.84, "O124": 1.87, "O292": 1.9, "O123": 1.93, "O128": 1.98}}, "new_bonds_between_host_atoms_angstrom": {"N98–Hf131": 2.78, "N99–Hf132": 2.61, "N100–Hf136": 2.75, "O121–Hf136": 2.07, "O122–Hf131": 2.49, "O125–Hf136": 2.23, "O126–Hf130": 2.44}, "broken_bonds_angstrom": {"Hf132–O148": 3.14, "Hf136–O142": 3.48, "Hf136–O146": 3.2, "O258–Hf278": 3.05}, "largest_move_of_a_host_atom_angstrom": {"within 5 Å": 1.43, "beyond": 0.41}, "near_atoms_angstrom": {"Al297": [0.0, 0.0, 0.0], "O146": [-0.3, -0.08, 1.82], "O124": [-1.8, 0.38, -0.34], "O292": [-0.12, -1.88, -0.28], "O123": [1.88, -0.22, -0.36], "O128": [0.25, 1.91, -0.47], "Hf130": [2.01, -2.14, 0.48], "Hf136": [-1.83, 2.33, 0.39], "O141": [2.32, -0.51, 2.04], "O140": [-0.11, 2.63, 1.76], "Ti119": [-0.26, -2.14, -2.35], "Hf156": [0.94, 1.12, 2.92], "Ti112": [-2.16, 0.54, -2.39], "Ti118": [2.24, -0.31, -2.38], "Ti111": [0.4, 2.3, -2.42], "Hf129": [-2.95, -1.73, 0.52], "N108": [-2.29, -1.56, -2.31]}}}, "other_minima_without_the_electronic_search": {"r²SCAN": [{"eV_higher": 0.73, "bonded_to": "four O"}, {"eV_higher": 1.09, "bonded_to": "five O"}, {"eV_higher": 1.12, "bonded_to": "five O"}]}, "electrons": {"HSE06": {"oxide_edges_nearest_the_defect_in_the_clean_stack_eV": {"valence": -3.72, "conduction": 1.96}, "those_edges_as_the_layer_of_defects_shifts_them_eV": {"valence": -3.82, "conduction": 1.86}, "peaks_that_it_adds_in_that_gap": "none found", "bader_charges": {"Al297": 2.54, "O146": -1.5, "O124": -1.51, "O292": -1.52, "O123": -1.5, "O128": -1.47}, "their_changes_from_the_clean_stack": {"O146": -0.15, "O124": -0.16, "O292": -0.19, "O123": -0.15, "O128": -0.14}, "spin_on_the_near_atoms_muB": 0.0, "shift_of_the_oxide's_bands_eV_by_distance_from_that_interface": {"5 Å": -0.09, "8 Å": 0.07, "11 Å": 0.09, "14 Å": 0.11, "18 Å": 0.1}}, "LAK": {"oxide_edges_nearest_the_defect_in_the_clean_stack_eV": {"valence": -2.99, "conduction": 1.81}, "those_edges_as_the_layer_of_defects_shifts_them_eV": {"valence": -3.13, "conduction": 1.67}, "peaks_that_it_adds_in_that_gap": [{"eV": -2.91, "state": "filled", "states_on_the_near_atoms": 0.6, "mostly_on": ["O140", "O146", "O141"]}], "bader_charges": {"Al297": 2.56, "O146": -1.5, "O124": -1.5, "O292": -1.52, "O123": -1.49, "O128": -1.47}, "their_changes_from_the_clean_stack": {"O146": -0.15, "O124": -0.15, "O292": -0.19, "O123": -0.15, "O128": -0.14}, "spin_on_the_near_atoms_muB": 0.0, "shift_of_the_oxide's_bands_eV_by_distance_from_that_interface": {"5 Å": -0.12, "8 Å": 0.03, "11 Å": 0.06, "14 Å": 0.07, "18 Å": 0.07}}, "r²SCAN": {"oxide_edges_nearest_the_defect_in_the_clean_stack_eV": {"valence": -2.87, "conduction": 1.71}, "those_edges_as_the_layer_of_defects_shifts_them_eV": {"valence": -3.01, "conduction": 1.57}, "peaks_that_it_adds_in_that_gap": [{"eV": -2.82, "state": "filled", "states_on_the_near_atoms": 0.6, "mostly_on": ["O140", "O146", "O141"]}], "bader_charges": {"Al297": 2.55, "O146": -1.48, "O124": -1.49, "O292": -1.5, "O123": -1.48, "O128": -1.45}, "their_changes_from_the_clean_stack": {"O146": -0.16, "O124": -0.17, "O292": -0.2, "O123": -0.16, "O128": -0.15}, "spin_on_the_near_atoms_muB": 0.0, "shift_of_the_oxide's_bands_eV_by_distance_from_that_interface": {"5 Å": -0.12, "8 Å": 0.03, "11 Å": 0.05, "14 Å": 0.07, "18 Å": 0.07}}, "PBEsol": {"oxide_edges_nearest_the_defect_in_the_clean_stack_eV": {"valence": -2.5, "conduction": 1.47}, "those_edges_as_the_layer_of_defects_shifts_them_eV": {"valence": -2.62, "conduction": 1.35}, "peaks_that_it_adds_in_that_gap": [{"eV": -2.44, "state": "filled", "states_on_the_near_atoms": 0.5, "mostly_on": ["O140", "O146", "O141"]}], "bader_charges": {"Al297": 2.49, "O146": -1.43, "O124": -1.44, "O292": -1.45, "O123": -1.43, "O128": -1.4}, "their_changes_from_the_clean_stack": {"O146": -0.16, "O124": -0.17, "O292": -0.21, "O123": -0.17, "O128": -0.16}, "spin_on_the_near_atoms_muB": 0.0, "shift_of_the_oxide's_bands_eV_by_distance_from_that_interface": {"5 Å": -0.1, "8 Å": 0.03, "11 Å": 0.05, "14 Å": 0.07, "18 Å": 0.06}}}, "run_times": ["search of the defect's forms with the learned potential PET-MAD (296 atoms): 383 s on 16 vCPUs (AMD EPYC).", "relaxation with r²SCAN, 7 runs (296 atoms): 136 to 2,425 s each on 16 vCPUs (AMD EPYC).", "single point with r²SCAN, 4 runs (296 atoms): 256 to 1,354 s each on 32 vCPUs (AMD EPYC).", "relaxations with a learned potential, and not DFT (296 atoms): 13 s on one shared H100.", "single point with HSE06 (296 atoms): 221 s on one H100.", "single point with HSE06 (296 atoms): 247 s on one H200.", "single point with LAK, 2 runs (296 atoms): 731 to 1,166 s each on 32 vCPUs (AMD EPYC).", "single point with PBEsol, 2 runs (296 atoms): 474 to 1,009 s each on 32 vCPUs (AMD EPYC)."]}